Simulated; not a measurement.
{"material": "amorphous Zr₆₇W₂₁Si₁₂", "family": "amorphous metals", "design": {"base": "Zr", "second": "W", "second_percent": 21, "third": "Si", "third_percent": 12, "fourth": null, "fourth_percent": 0}, "nominal_atomic_percent": {"Si": 12.0, "W": 21.0, "Zr": 67.0}, "method": "One cell of this glass, which learned potentials quenched from the melt and DFT then relaxed. One cell's values scatter about the glass's. So fast a quench leaves more disorder than a real glass has, and the composition may really crystallise or unmix. VASP then calculated the cells in r²SCAN at one k-point, without spin. A cell counts as relaxed if no force is over 0.15 eV/Å. For the moduli, our DFT code relaxed the atoms of this cell further, to a tolerance of 0.01 eV/Å, in r²SCAN at one k-point, at VASP's volume and with spin treated as in VASP. No atom moved by more than 0.14 Å. Our DFT code then relaxed the atoms again under each of six strains, at ±1%. A cell gives no moduli if an atom then moves by over 0.15 Å. One k-point is coarse for a metal, so a finer mesh could move the moduli either way. The moduli are Voigt's averages, an upper bound. Neighbours are counted within the mean of their solid-angle shells, and their means are over the atoms. The mean bond length averages each kind of bond's median. The formation energy is from the elements' crystals and molecules, whose runs had their own cutoff and k-meshes, with no correction.", "check_against_measurements": {"summary": "Against measurements on amorphous metals, this method's mean error, and its root-mean-square error in a change, were: density 3% high and 9% (31 cases); Young's modulus 9% low and 17% (58 cases, and 2 with no value). Over amorphous materials of all sorts, they were 1% high and 2% for 50 bond lengths, and 1% high and 13% for 53 coordination numbers. No formation energy or thermal conductivity was compared. Magnetisations were compared almost only for alloys rich in Fe, Co and Ni. The spins start parallel, so a dilute alloy can keep a moment here and really be no ferromagnet, as Co₄₅Y₅₅ did, with 0.12 T. Moduli for which DFT relaxed the atoms under strain, as here, weren't compared with measurements. In those that were, a learned potential proposed how the atoms shift, which relaxes them less fully, and so gives stiffer values. So this record's method is probably further below measured moduli, on average, than that comparison shows.", "properties": {"density": {"bar": "missed, with an error in a change of 9%, against a bar of 5.5% and 80% for predicting no change", "least_change_taken_as_resolved": "10%"}, "Young's modulus": {"bar": "unchecked", "least_change_taken_as_resolved": "22%"}}}, "atoms_in_the_cell": {"Si": 12, "W": 21, "Zr": 67}, "density_g_per_cm3": 8.349, "youngs_modulus_gpa": 70.881, "mean_coordination": 12.32, "mean_bond_length_angstrom": 3.08, "formation_energy_ev_per_atom": -0.045, "bulk_modulus_gpa": 112.139, "shear_modulus_gpa": 25.412, "failures": [], "structure_from_the_learned_potential": {"cubic_cell_side_angstrom": 12.718, "positions_angstrom": {"Si": [[1.579, 8.147, 9.61], [3.006, 4.521, 1.95], [4.853, 4.436, 10.994], [10.221, 0.163, 5.589], [9.773, 1.948, 11.117], [11.205, 4.669, 2.111], [7.324, 10.779, 12.484], [7.932, 10.337, 8.93], [9.642, 7.77, 3.872], [3.98, 5.702, 7.066], [9.011, 7.111, 11.354], [0.527, 8.247, 2.176]], "W": [[4.114, 2.995, 6.484], [11.232, 2.649, 6.213], [0.435, 4.254, 6.351], [0.807, 5.699, 1.56], [10.913, 11.822, 3.183], [6.624, 9.267, 7.097], [6.509, 10.884, 2.138], [6.802, 6.004, 10.209], [5.444, 4.33, 8.543], [1.336, 8.8, 4.828], [3.385, 9.688, 10.733], [0.591, 5.731, 9.694], [8.52, 2.212, 5.601], [5.538, 11.274, 8.951], [12.031, 10.887, 5.54], [6.094, 6.897, 7.897], [11.518, 9.296, 3.554], [5.906, 1.472, 5.109], [2.064, 11.111, 5.79], [4.288, 2.985, 3.518], [12.572, 0.153, 1.104]], "Zr": [[1.107, 11.027, 2.914], [6.624, 1.939, 7.822], [1.645, 1.368, 11.292], [2.489, 12.017, 9.393], [6.166, 4.535, 5.548], [9.218, 3.399, 0.647], [12.33, 0.144, 7.676], [3.772, 10.206, 3.372], [4.39, 7.833, 5.445], [10.41, 1.981, 3.107], [8.261, 4.521, 7.726], [4.923, 12.126, 11.706], [8.052, 12.714, 3.645], [11.579, 7.815, 9.97], [1.411, 6.878, 7.163], [0.084, 0.717, 4.52], [9.535, 9.807, 11.252], [7.195, 2.944, 10.658], [9.977, 4.604, 4.81], [7.127, 0.85, 0.481], [1.408, 7.785, 12.312], [11.877, 10.217, 0.681], [2.731, 5.125, 4.761], [11.54, 0.021, 10.732], [4.368, 6.434, 0.044], [11.142, 5.388, 7.771], [2.148, 1.675, 1.607], [12.267, 2.914, 9.49], [12.012, 2.572, 0.196], [0.557, 3.465, 3.541], [8.828, 7.756, 8.648], [7.711, 12.262, 6.922], [9.06, 9.932, 1.971], [11.829, 5.413, 12.049], [2.449, 4.093, 8.742], [7.117, 2.924, 2.935], [11.16, 8.162, 6.292], [8.445, 5.771, 2.597], [5.637, 11.055, 5.119], [6.176, 9.016, 10.417], [2.182, 11.363, 0.021], [4.788, 2.933, 0.53], [5.422, 5.608, 2.797], [4.599, 9.487, 0.508], [10.736, 7.377, 1.215], [10.384, 10.754, 8.179], [7.265, 8.024, 0.534], [7.237, 5.135, 12.711], [7.872, 12.537, 10.322], [3.103, 0.619, 4.499], [4.386, 1.889, 9.887], [9.648, 4.665, 10.361], [1.728, 1.797, 7.044], [2.112, 4.411, 11.92], [2.987, 7.402, 2.624], [3.799, 6.701, 9.782], [9.834, 12.712, 0.545], [0.35, 10.323, 10.679], [3.752, 9.375, 7.912], [9.035, 10.123, 5.193], [6.615, 8.493, 3.514], [0.619, 9.876, 7.763], [9.646, 1.642, 8.382], [7.976, 7.01, 5.789], [4.919, 0.29, 2.296], [12.403, 6.46, 4.095], [4.275, 0.045, 7.162]]}}, "structure_relaxed_by_dft": {"cubic_cell_side_angstrom": 12.704, "positions_angstrom": {"Si": [[1.546, 8.042, 9.539], [3.12, 4.603, 1.833], [4.812, 4.427, 10.915], [10.133, 0.157, 5.725], [9.781, 1.886, 11.115], [11.2, 4.692, 2.124], [7.248, 10.725, 12.457], [7.947, 10.338, 9.055], [9.684, 7.762, 3.857], [3.942, 5.596, 7.022], [9.015, 7.138, 11.35], [0.528, 8.258, 2.057]], "W": [[4.098, 2.89, 6.416], [11.264, 2.657, 6.314], [0.619, 4.141, 6.404], [0.864, 5.651, 1.511], [10.838, 11.81, 3.248], [6.641, 9.298, 7.167], [6.472, 10.871, 2.18], [6.824, 6.007, 10.167], [5.456, 4.307, 8.495], [1.348, 8.846, 4.862], [3.301, 9.633, 10.635], [0.589, 5.672, 9.584], [8.46, 2.299, 5.554], [5.522, 11.199, 8.94], [11.986, 10.893, 5.543], [6.062, 6.86, 7.821], [11.551, 9.274, 3.514], [5.88, 1.438, 5.072], [1.989, 11.313, 5.864], [4.386, 2.974, 3.383], [12.55, 0.373, 1.526]], "Zr": [[1.119, 11.059, 2.931], [6.701, 1.984, 7.818], [1.737, 1.455, 11.243], [2.409, 12.014, 9.348], [6.207, 4.465, 5.512], [9.244, 3.428, 0.595], [12.242, 0.109, 7.835], [3.76, 10.131, 3.425], [4.44, 7.748, 5.459], [10.359, 2.057, 3.187], [8.27, 4.54, 7.732], [4.841, 12.035, 11.704], [8.022, 12.691, 3.696], [11.506, 7.731, 9.895], [1.437, 6.813, 7.042], [0.0, 0.76, 4.626], [9.535, 9.833, 11.289], [7.213, 2.974, 10.638], [9.959, 4.632, 4.89], [7.095, 0.763, 0.549], [1.368, 7.764, 12.224], [11.841, 10.333, 0.667], [2.846, 5.019, 4.644], [11.652, 12.694, 10.978], [4.429, 6.473, 12.667], [11.164, 5.32, 7.698], [2.232, 1.855, 1.539], [12.279, 2.891, 9.493], [12.057, 2.608, 0.243], [0.579, 3.424, 3.559], [8.788, 7.766, 8.628], [7.65, 12.235, 6.989], [9.063, 9.921, 1.968], [11.767, 5.354, 12.005], [2.514, 3.914, 8.75], [7.173, 2.904, 2.891], [11.192, 8.161, 6.241], [8.497, 5.728, 2.653], [5.542, 11.071, 5.124], [6.115, 8.944, 10.412], [1.985, 11.357, 12.6], [4.884, 2.969, 0.478], [5.484, 5.646, 2.792], [4.465, 9.486, 0.55], [10.73, 7.411, 1.126], [10.331, 10.73, 8.085], [7.232, 8.03, 0.572], [7.259, 5.189, 12.701], [7.777, 12.584, 10.38], [3.019, 0.656, 4.41], [4.519, 1.791, 9.963], [9.634, 4.662, 10.327], [1.678, 1.633, 7.052], [2.075, 4.463, 11.843], [3.004, 7.394, 2.625], [3.805, 6.67, 9.699], [9.786, 0.055, 0.67], [0.223, 10.27, 10.469], [3.688, 9.391, 7.804], [9.033, 10.163, 5.182], [6.586, 8.537, 3.528], [0.625, 9.794, 7.731], [9.617, 1.628, 8.405], [7.96, 7.024, 5.75], [4.826, 0.219, 2.25], [12.445, 6.442, 4.042], [4.292, 0.116, 7.202]]}}, "run_times": ["tight r²SCAN relaxation in our DFT code, 6 runs (100 atoms): 36 to 145 s each on 16 vCPUs (AMD EPYC, Intel Xeon).", "r²SCAN relaxations in our DFT code at a strain of each sign, 31 runs (100 atoms): 59 to 227 s each on 16 vCPUs (AMD EPYC, Intel Xeon)."]}